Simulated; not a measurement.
{"formula": "CaTiSi2O7", "space_group": "C2", "property": "elastic stiffness", "method": {"name": "r²SCAN, from the stresses under strains of about 1% with the atoms relaxed, at 0 K", "program": "dft", "known_error": "In our tests of r²SCAN on semiconductors and insulators without moments, the bulk modulus was typically 6% from the measured one (167 crystals), and the shear modulus 4%, mostly too high (57)."}, "notes": ["The constants are the independent ones, in Voigt's notation, with x along a and y in the plane of a and b.", "The first three moduli are a polycrystal's, as Hill's means of Reuss's and Voigt's bounds, and they give the sound speeds and the Debye temperature. The hydrostatic bulk modulus is a single crystal's, in the limit of zero pressure. The minimum conductivity is Cahill's estimate of what vibrations alone would carry in the same solid fully disordered, at high temperature, and isn't the crystal's.", "An elastically stable crystal can still have unstable vibrations.", "The remaining notes are on the crystal's structure and ground state.", "In a wide-gap oxide of Ti, V, Nb, Ta, Mo or W, the gap in r²SCAN is typically 0 to 15% below the measured edge of absorption, by our tests."], "structure": {"cell": {"a": 6.72, "b": 8.293, "c": 4.595, "beta": 100.71}, "sites": [["Ca", "2a", 0, 0, 0], ["Ti", "2a", 0, 0.602, 0], ["Si", "4c", 0.2143, 0.2764, 0.4229], ["O", "2b", 0, 0.2046, 0.5], ["O", "4c", 0.1246, 0.7859, 0.2725], ["O", "4c", 0.1714, 0.4449, 0.2384], ["O", "4c", 0.2207, 0.6378, 0.7932]], "relaxed_in": "r²SCAN", "starting_structure": "a calculated one from the Alexandria database"}, "values": {"bulk_modulus_GPa": 159, "shear_modulus_GPa": 71.2, "young_modulus_GPa": 186, "poisson_ratio": 0.31, "elastically_stable": true, "elastic_constants_GPa": {"C11": 298, "C12": 99.5, "C13": 120, "C22": 222, "C23": 127, "C33": 257, "C44": 67.7, "C55": 99.1, "C66": 60.6, "C15": -1.6, "C25": 39.9, "C35": 21.1, "C46": 8.6}, "density_g_per_cm3": 3.38, "hydrostatic_bulk_modulus_GPa": 155, "bulk_modulus_bounds_GPa": [155, 163], "shear_modulus_bounds_GPa": [68.2, 74.1], "universal_anisotropy_index": 0.49, "bulk_over_shear_modulus": 2.24, "young_moduli_along_x_y_z_GPa": [227, 142, 168], "linear_compressibilities_along_x_y_z_per_TPa": [1.62, 3.06, 1.76], "longitudinal_sound_speed_km_per_s": 8.67, "transverse_sound_speed_km_per_s": 4.59, "mean_sound_speed_km_per_s": 5.13, "debye_temperature_K": 678, "minimum_lattice_thermal_conductivity_W_per_m_K": 2.0}, "ground_state": {"method": "r²SCAN", "program": "dft", "energy_above_hull_meV_per_atom": 29, "magnetic_order": "none"}, "run_times": {"this_property": ["r²SCAN relaxation in a fixed cell for the elastic constants, 9 runs (11 atoms, 160 k-points): from 8 s (3 steps) to 22 s (7 steps) on 16 vCPUs (AMD EPYC), summing to 2.4 min."]}}